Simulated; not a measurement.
{"formula": "Rb5LiO2Te", "space_group": "P4/mmm", "property": "point defect", "of": {"defect": "Rb vacancy", "site": ["Rb", "1a", 0, 0, 0]}, "method": {"name": "HSE06 supercell at one k-point, with the atoms held where r²SCAN+rVV10 left them after a search in PBEsol, and corrected for its size", "program": "VASP 6.6.1, with our DFT code for the band gap and the permittivities, and pydefect 0.10.1 for the correction", "known_error": "This sort of defect wasn't checked systematically, but donors' levels deeper than 0.1 eV were 0.3 eV from measured ones on average, and anion vacancies' 0.5 eV; it binds localised holes less deeply than our study in r²SCAN, by up to 2 eV in the widest gaps."}, "notes": ["The remaining notes are on the crystal's structure and ground state.", "Without spin–orbit coupling, a narrow gap in r²SCAN+rVV10 of a compound of Sb, Te, Hg or Tl can be too wide as well as too narrow."], "caution": "Some of these results are doubtful; see the notes after them.", "structure": {"cell": {"a": 5.541, "c": 9.422}, "sites": [["Rb", "1a", 0, 0, 0], ["Rb", "4i", 0, 0.5, 0.2624], ["Li", "1b", 0, 0, 0.5], ["O", "2g", 0, 0, 0.3127], ["Te", "1c", 0.5, 0.5, 0]], "relaxed_in": "r²SCAN+rVV10", "starting_structure": "a calculated one from the Alexandria database"}, "values": {"stable_charges": null, "transition_levels": null}, "ground_state": {"method": "r²SCAN+rVV10", "program": "our DFT code", "energy_above_hull_meV_per_atom": 41, "magnetic_order": "none"}, "notes_on_the_results": {"notes": ["Charges from +1 to −1 were calculated, in a supercell of 54 atoms whose images lie 12.3 Å apart. There, at one mean-value k-point, away from Γ, VASP relaxed ten defect structures with PBEsol, and then, with r²SCAN+rVV10, the best at each charge that the defect held. A relaxation stops, often at its first step in the second functional, once it is predicted to gain under 4 meV more in the first or 8 meV in the second, and that gain is counted. One that runs out of steps may have up to 50 meV left. The size correction (after Kumagai and Oba) uses a static permittivity of 7.4 to 7.7 by axis. Of two sites it is on the one that is lowest at a charge of −1, by 0.18 eV in PBEsol. Its other charges were started only there, and on another site its levels may differ.", "VASP then ran HSE06 on two of the defect's structures and on the perfect cell, with the atoms held. Those are the states that were stable in r²SCAN or might become so, and the hybrid hasn't tested any other charge. The valence-band top is the perfect cell's highest level, moved by r²SCAN's step from its k-point to the true top, and the gap of 2.0 eV is HSE06's by our DFT code. These values leave out spin–orbit coupling, which hardly changes the ground state's gap.", "Its levels in HSE06 aren't settled, since not every run finished soundly.", "Counting from the valence-band top, the study from r²SCAN+rVV10's energies, in the same gap, has (0/−1) at 0.63 eV. That study's energy at a charge of 0 isn't plain r²SCAN's, whose self-interaction tends to spread a carrier. The trapped hole's energy is taken from its orbital, as calculated in the same structure without that carrier.", "These further numbers aren't settled. HSE06 has only a state at a charge of −1, and so no level."]}, "run_times": {"this_property": ["Our DFT code, r²SCAN single point, 2 runs (9 atoms): 4 s (36 k-points) and 12 s (128 k-points) on 4 vCPUs.", "Our DFT code, r²SCAN single point with band energies, 3 runs (9 atoms): from 4 s (36 k-points, bands at 13 k-points) to 14 s (64 k-points, bands at 4 k-points) on 4 vCPUs, summing to 32 s.", "Our DFT code, HSE06 single point with band energies (9 atoms, 75 k-points, bands at 1 k-point): 70 s on 16 vCPUs (Intel Xeon).", "Our DFT code, r²SCAN DFPT Γ-point phonons, permittivity and Born charges with their ground state (9 atoms, 72 k-points, further k-points of its own for the field's response): 58 s on 16 vCPUs (AMD EPYC).", "pydefect, finite-size charge corrections, 14 runs: 2 to 3 s each on 4 vCPUs (AMD EPYC), summing to 32 s.", "Its runs, timed or not, include those on the perfect crystal, and the semilocal search for the defect's structures."]}}